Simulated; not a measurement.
{"formula": "CsCaBiO3", "space_group": "P2_1/m", "property": "orbital make-up of the electronic states", "method": {"name": "r²SCAN+rVV10, with Löwdin's projections of the states", "program": "our DFT code", "known_error": "In our tests on 61 crystals, our DFT code and VASP agreed within 0.05 eV on a centre and 1 point on a share nine times in ten, but another choice of orbitals often changes a share by 10 to 60% of itself, and typically moves a centre by 0.1 eV, or by 0.3 for an early metal's d and 0.7 for a metal's p."}, "notes": ["Our DFT code projects the states on free atoms' orbitals, made orthogonal by Löwdin's method, and our own script averages over energy, so counts and shares are approximate.", "A shell's centre is the mean energy of the middle 80% of its filled states, over all its element's atoms, and its marks are the means around their 10% and 90% points. Its count includes its share of the bonds, so a formally empty shell has one too.", "What a shell has below the lowest energy that is counted, as in the 2s bands of N, O and F, is left out, so its count can be short.", "Energies are from the valence-band top, and states are counted down to −12 eV, or −17 for Cs 5p and Bi 6s. A shell may have gaps between its marks, so its centre is a mean and needn't be a level. Weight in a distant band can pull a mark far out, and the centre too.", "The shares of the highest filled and the lowest empty state are means over any states that are degenerate with them. Those within 0.3 eV can differ, since a flatter band nearby can outweigh that state.", "The empty d shell of Ca is projected on for the shares, and not for the counts.", "The empty d shell of Cs isn't projected on, so the other atoms' shares take in part of that weight.", "The d shell of Ca is wide enough to take in part of the neighbours' states, so its weight in the filled states can be too high.", "These states are calculated without spin–orbit coupling, which would split Bi 6p and Cs 5p.", "The remaining notes are on the crystal's structure and ground state.", "Without spin–orbit coupling, a wide gap in r²SCAN+rVV10 of an oxide of Bi is typically within about 10% of the measured edge of absorption."], "caution": "Some of these results are doubtful; see the notes after them.", "structure": {"cell": {"a": 6.195, "b": 4.588, "c": 9.334, "beta": 83.3}, "sites": [["Cs", "2e", 0.1668, 0.25, 0.3279], ["Ca", "2e", 0.7855, 0.25, 0.0104], ["Bi", "2e", 0.3344, 0.25, 0.732], ["O", "2e", 0.154, 0.25, 0.9373], ["O", "2e", 0.6305, 0.25, 0.8067], ["O", "2e", 0.6844, 0.25, 0.2523]], "relaxed_in": "r²SCAN+rVV10", "starting_structure": "a calculated one from the Alexandria database"}, "values": {"filled_shells": {"Cs 5p": {"electrons_per_atom": 5.9, "centre_eV": -8.07, "lower_mark_eV": -8.4, "upper_mark_eV": -7.6}, "Bi 6s": {"electrons_per_atom": 1.5, "centre_eV": -8.57, "lower_mark_eV": -9.7, "upper_mark_eV": -2.1}, "Bi 6p": {"electrons_per_atom": 1.6, "centre_eV": -3.2, "lower_mark_eV": -5.1, "upper_mark_eV": -1.2}, "O 2p": {"electrons_per_atom": 5.2, "centre_eV": -1.99, "lower_mark_eV": -4.0, "upper_mark_eV": -0.8}}, "shares_within_0.3_eV_of_the_valence_band_top_percent": {"O 2p": 71, "Bi 6p": 13, "Bi 6s": 9, "Ca 3d": 1, "the rest": 5}, "shares_within_0.3_eV_of_the_conduction_band_bottom_percent": {"Bi 6p": 37, "O 2p": 18, "Ca 3d": 3, "Bi 6s": 2, "the rest": 40}, "shares_of_the_highest_filled_state_percent": {"O 2p": 69, "Bi 6p": 15, "Bi 6s": 10, "Ca 3d": 1, "the rest": 5}, "shares_of_the_lowest_empty_state_percent": {"Bi 6p": 33, "O 2p": 20, "Bi 6s": 2, "Ca 3d": 2, "the rest": 43}}, "ground_state": {"method": "r²SCAN+rVV10", "program": "our DFT code", "energy_above_hull_meV_per_atom": 75, "magnetic_order": "none"}, "notes_on_the_results": {"notes": ["The highest energy at which Cs 5p holds most of the states is −7.69 eV, and the next band begins 3.20 eV above that.", "The rest of the states lies in shells that aren't named, such as most elements' outer s, or in no orbital, as between the atoms. At the conduction-band bottom it is so large that the named shells are a poor description. Most metals' empty p shells aren't projected on, so their neighbours' counts and shares take in part of that weight.", "The remaining notes are on the crystal's structure and ground state.", "The crystal's relaxation moved far from the starting structure."]}, "run_times": {"this_property": ["Our DFT code, r²SCAN+rVV10 single point with density of states, 2 runs (12 atoms, 72 k-points, 648-point k-mesh for the density of states): 27 s each on 16 vCPUs (Intel Xeon).", "Of these, the runs added for the analysis of the shells (methods run: r²SCAN+rVV10) used 7.2 vCPU-minutes.", "Of these, the runs added for the analysis of the band edges (methods run: r²SCAN+rVV10) used 7.2 vCPU-minutes.", "A calculation may also rest on runs that weren't added for it."]}}